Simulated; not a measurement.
{"series": "dissociative adsorption, as the site changes (reaction: Ge₂H₆(g) → Ge₂H₅* + H*; crystal: Ge; face: (001)-2×1; cover of the other sites: none)", "what_changes": "the site", "about": "These values are gathered from the members' own records, and the series may have further members that aren't given here. A pair of members is compared in the methods that have both. The methods disagree on it if two put it in opposite orders, each by more than any stated margin, and it's otherwise too close to tell if one is within that margin. Signs are counted likewise. A percentage is null where the mean size is within the margin. Agreement between methods doesn't show that they're right.", "quantities": [{"quantity": "the barrier from the lowest earlier minimum on the surface to the saddle, in eV", "methods_and_checks": ["Plane-wave PAW DFT on slabs in the DFT code, with no zero-point terms. A learned potential proposed the structures, r²SCAN+rVV10 converged them, and any other method is a single point on those. This sort of step missed our check against measurements. Against 3 measured activation energies of hydrides' and HCl's sticking on Si(001) and Ge(001), with zero-point terms added and the lowest of our mechanisms for each, r²SCAN+rVV10 was off by 0.33 eV on average (98% of their mean size), and too low in each. On the same structures the error was 0.26 eV (77%) in HSE06-D3(BJ), 0.21 eV (62%) in rev-vdW-DF2, 0.19 eV (57%) in RPBE. An apparent activation energy of sticking is only a rough measure of the saddle's energy from the gas. RPBE has no dispersion term, so can put a state that dispersion binds, as it does a large adsorbed molecule, far too high. The methods' agreement is therefore also counted without it."], "members": [{"member": "at neighbouring atoms of two dimers in one row (bare Ge and bare Ge)", "r²SCAN+rVV10": 0.46, "HSE06-D3(BJ)": 0.63, "rev-vdW-DF2": 0.5, "RPBE": 0.47}, {"member": "at the two atoms of one dimer (bare Ge and bare Ge)", "r²SCAN+rVV10": 0.56, "HSE06-D3(BJ)": 0.68, "rev-vdW-DF2": 0.62, "RPBE": 0.57}], "agreement": {"margin": 0.03, "all methods but RPBE": {"on_each_member's_sign": {"agree": 2, "disagree": 0}, "on_each_pair's_order": {"agree": 1, "disagree": 0}}, "all methods": {"on_each_member's_sign": {"agree": 2, "disagree": 0}, "on_each_pair's_order": {"agree": 1, "disagree": 0}}, "HSE06-D3(BJ) against r²SCAN+rVV10": {"on_each_member's_sign": {"agree": 2, "disagree": 0}, "on_each_pair's_order": {"agree": 1, "disagree": 0}, "mean_difference": 0.145, "mean_absolute_difference_as_percent_of_the_mean_size": 28.4, "mean_absolute_difference_in_changes_between_members_as_percent_of_their_mean_size": 50.0}, "rev-vdW-DF2 against r²SCAN+rVV10": {"on_each_member's_sign": {"agree": 2, "disagree": 0}, "on_each_pair's_order": {"agree": 1, "disagree": 0}, "mean_difference": 0.05, "mean_absolute_difference_as_percent_of_the_mean_size": 9.8, "mean_absolute_difference_in_changes_between_members_as_percent_of_their_mean_size": 20.0}, "RPBE against r²SCAN+rVV10": {"on_each_member's_sign": {"agree": 2, "disagree": 0}, "on_each_pair's_order": {"agree": 1, "disagree": 0}, "mean_difference": 0.01, "mean_absolute_difference_as_percent_of_the_mean_size": 2.0, "mean_absolute_difference_in_changes_between_members_as_percent_of_their_mean_size": 0.0}}}, {"quantity": "the largest rise on the whole way from the reactants to the products, any desorption included, in eV", "methods_and_checks": ["Plane-wave PAW DFT on slabs in the DFT code, with no zero-point terms. A learned potential proposed the structures, r²SCAN+rVV10 converged them, and any other method is a single point on those. This sort of step missed our check against measurements. Against 3 measured activation energies of hydrides' and HCl's sticking on Si(001) and Ge(001), with zero-point terms added and the lowest of our mechanisms for each, r²SCAN+rVV10 was off by 0.33 eV on average (98% of their mean size), and too low in each. On the same structures the error was 0.26 eV (77%) in HSE06-D3(BJ), 0.21 eV (62%) in rev-vdW-DF2, 0.19 eV (57%) in RPBE. An apparent activation energy of sticking is only a rough measure of the saddle's energy from the gas. RPBE has no dispersion term, so can put a state that dispersion binds, as it does a large adsorbed molecule, far too high. The methods' agreement is therefore also counted without it."], "members": [{"member": "at neighbouring atoms of two dimers in one row (bare Ge and bare Ge)", "r²SCAN+rVV10": 0.46, "HSE06-D3(BJ)": 0.63, "rev-vdW-DF2": 0.5, "RPBE": 0.67}, {"member": "at the two atoms of one dimer (bare Ge and bare Ge)", "r²SCAN+rVV10": 0.56, "HSE06-D3(BJ)": 0.68, "rev-vdW-DF2": 0.62, "RPBE": 0.76}], "agreement": {"margin": 0.03, "all methods but RPBE": {"on_each_member's_sign": {"agree": 2, "disagree": 0}, "on_each_pair's_order": {"agree": 1, "disagree": 0}}, "all methods": {"on_each_member's_sign": {"agree": 2, "disagree": 0}, "on_each_pair's_order": {"agree": 1, "disagree": 0}}, "HSE06-D3(BJ) against r²SCAN+rVV10": {"on_each_member's_sign": {"agree": 2, "disagree": 0}, "on_each_pair's_order": {"agree": 1, "disagree": 0}, "mean_difference": 0.145, "mean_absolute_difference_as_percent_of_the_mean_size": 28.4, "mean_absolute_difference_in_changes_between_members_as_percent_of_their_mean_size": 50.0}, "rev-vdW-DF2 against r²SCAN+rVV10": {"on_each_member's_sign": {"agree": 2, "disagree": 0}, "on_each_pair's_order": {"agree": 1, "disagree": 0}, "mean_difference": 0.05, "mean_absolute_difference_as_percent_of_the_mean_size": 9.8, "mean_absolute_difference_in_changes_between_members_as_percent_of_their_mean_size": 20.0}, "RPBE against r²SCAN+rVV10": {"on_each_member's_sign": {"agree": 2, "disagree": 0}, "on_each_pair's_order": {"agree": 1, "disagree": 0}, "mean_difference": 0.205, "mean_absolute_difference_as_percent_of_the_mean_size": 40.2, "mean_absolute_difference_in_changes_between_members_as_percent_of_their_mean_size": 10.0}}}, {"quantity": "the saddle's energy from the gas, in eV", "methods_and_checks": ["Plane-wave PAW DFT on slabs in the DFT code, with no zero-point terms. A learned potential proposed the structures, r²SCAN+rVV10 converged them, and any other method is a single point on those. This sort of step missed our check against measurements. Against 3 measured activation energies of hydrides' and HCl's sticking on Si(001) and Ge(001), with zero-point terms added and the lowest of our mechanisms for each, r²SCAN+rVV10 was off by 0.33 eV on average (98% of their mean size), and too low in each. On the same structures the error was 0.26 eV (77%) in HSE06-D3(BJ), 0.21 eV (62%) in rev-vdW-DF2, 0.19 eV (57%) in RPBE. An apparent activation energy of sticking is only a rough measure of the saddle's energy from the gas. RPBE has no dispersion term, so can put a state that dispersion binds, as it does a large adsorbed molecule, far too high. The methods' agreement is therefore also counted without it."], "members": [{"member": "at neighbouring atoms of two dimers in one row (bare Ge and bare Ge)", "r²SCAN+rVV10": -0.16, "HSE06-D3(BJ)": -0.16, "rev-vdW-DF2": 0.0, "RPBE": 0.67}, {"member": "at the two atoms of one dimer (bare Ge and bare Ge)", "r²SCAN+rVV10": -0.05, "HSE06-D3(BJ)": -0.11, "rev-vdW-DF2": 0.11, "RPBE": 0.76}], "agreement": {"margin": 0.03, "all methods but RPBE": {"on_each_member's_sign": {"agree": 0, "disagree": 1, "too_close_to_tell": 1}, "on_each_pair's_order": {"agree": 1, "disagree": 0}}, "all methods": {"on_each_member's_sign": {"agree": 0, "disagree": 2}, "on_each_pair's_order": {"agree": 1, "disagree": 0}}, "HSE06-D3(BJ) against r²SCAN+rVV10": {"on_each_member's_sign": {"agree": 2, "disagree": 0}, "on_each_pair's_order": {"agree": 1, "disagree": 0}, "mean_difference": -0.03, "mean_absolute_difference_as_percent_of_the_mean_size": 28.6, "mean_absolute_difference_in_changes_between_members_as_percent_of_their_mean_size": 54.5}, "rev-vdW-DF2 against r²SCAN+rVV10": {"on_each_member's_sign": {"agree": 0, "disagree": 1, "too_close_to_tell": 1}, "on_each_pair's_order": {"agree": 1, "disagree": 0}, "mean_difference": 0.16, "mean_absolute_difference_as_percent_of_the_mean_size": 152.4, "mean_absolute_difference_in_changes_between_members_as_percent_of_their_mean_size": 0.0}, "RPBE against r²SCAN+rVV10": {"on_each_member's_sign": {"agree": 0, "disagree": 2}, "on_each_pair's_order": {"agree": 1, "disagree": 0}, "mean_difference": 0.82, "mean_absolute_difference_as_percent_of_the_mean_size": 781.0, "mean_absolute_difference_in_changes_between_members_as_percent_of_their_mean_size": 18.2}}}, {"quantity": "the adsorption energy, in eV", "methods_and_checks": ["Plane-wave PAW DFT on slabs in the DFT code, with no zero-point terms. A learned potential proposed the structures, r²SCAN+rVV10 converged them, and any other method is a single point on those. This sort of step missed our check against measurements. Against 3 measured activation energies of hydrides' and HCl's sticking on Si(001) and Ge(001), with zero-point terms added and the lowest of our mechanisms for each, r²SCAN+rVV10 was off by 0.33 eV on average (98% of their mean size), and too low in each. On the same structures the error was 0.26 eV (77%) in HSE06-D3(BJ), 0.21 eV (62%) in rev-vdW-DF2, 0.19 eV (57%) in RPBE. An apparent activation energy of sticking is only a rough measure of the saddle's energy from the gas. RPBE has no dispersion term, so can put a state that dispersion binds, as it does a large adsorbed molecule, far too high. The methods' agreement is therefore also counted without it."], "members": [{"member": "at neighbouring atoms of two dimers in one row (bare Ge and bare Ge)", "r²SCAN+rVV10": -0.61, "HSE06-D3(BJ)": -0.79, "rev-vdW-DF2": -0.51, "RPBE": 0.2}, {"member": "at the two atoms of one dimer (bare Ge and bare Ge)", "r²SCAN+rVV10": -0.61, "HSE06-D3(BJ)": -0.79, "rev-vdW-DF2": -0.51, "RPBE": 0.2}], "agreement": {"margin": 0.03, "all methods but RPBE": {"on_each_member's_sign": {"agree": 2, "disagree": 0}, "on_each_pair's_order": {"agree": 0, "disagree": 0, "too_close_to_tell": 1}}, "all methods": {"on_each_member's_sign": {"agree": 0, "disagree": 2}, "on_each_pair's_order": {"agree": 0, "disagree": 0, "too_close_to_tell": 1}}, "HSE06-D3(BJ) against r²SCAN+rVV10": {"on_each_member's_sign": {"agree": 2, "disagree": 0}, "on_each_pair's_order": {"agree": 0, "disagree": 0, "too_close_to_tell": 1}, "mean_difference": -0.18, "mean_absolute_difference_as_percent_of_the_mean_size": 29.5, "mean_absolute_difference_in_changes_between_members_as_percent_of_their_mean_size": null}, "rev-vdW-DF2 against r²SCAN+rVV10": {"on_each_member's_sign": {"agree": 2, "disagree": 0}, "on_each_pair's_order": {"agree": 0, "disagree": 0, "too_close_to_tell": 1}, "mean_difference": 0.1, "mean_absolute_difference_as_percent_of_the_mean_size": 16.4, "mean_absolute_difference_in_changes_between_members_as_percent_of_their_mean_size": null}, "RPBE against r²SCAN+rVV10": {"on_each_member's_sign": {"agree": 0, "disagree": 2}, "on_each_pair's_order": {"agree": 0, "disagree": 0, "too_close_to_tell": 1}, "mean_difference": 0.81, "mean_absolute_difference_as_percent_of_the_mean_size": 132.8, "mean_absolute_difference_in_changes_between_members_as_percent_of_their_mean_size": null}}}, {"quantity": "the reaction energy, in eV", "methods_and_checks": ["Plane-wave PAW DFT on slabs in the DFT code, with no zero-point terms. A learned potential proposed the structures, r²SCAN+rVV10 converged them, and any other method is a single point on those. This sort of step missed our check against measurements. Against 3 measured activation energies of hydrides' and HCl's sticking on Si(001) and Ge(001), with zero-point terms added and the lowest of our mechanisms for each, r²SCAN+rVV10 was off by 0.33 eV on average (98% of their mean size), and too low in each. On the same structures the error was 0.26 eV (77%) in HSE06-D3(BJ), 0.21 eV (62%) in rev-vdW-DF2, 0.19 eV (57%) in RPBE. An apparent activation energy of sticking is only a rough measure of the saddle's energy from the gas. RPBE has no dispersion term, so can put a state that dispersion binds, as it does a large adsorbed molecule, far too high. The methods' agreement is therefore also counted without it."], "members": [{"member": "at neighbouring atoms of two dimers in one row (bare Ge and bare Ge)", "r²SCAN+rVV10": -1.8, "HSE06-D3(BJ)": -1.9, "rev-vdW-DF2": -1.42, "RPBE": -0.73}, {"member": "at the two atoms of one dimer (bare Ge and bare Ge)", "r²SCAN+rVV10": -1.99, "HSE06-D3(BJ)": -2.13, "rev-vdW-DF2": -1.59, "RPBE": -0.89}], "agreement": {"margin": 0.03, "all methods but RPBE": {"on_each_member's_sign": {"agree": 2, "disagree": 0}, "on_each_pair's_order": {"agree": 1, "disagree": 0}}, "all methods": {"on_each_member's_sign": {"agree": 2, "disagree": 0}, "on_each_pair's_order": {"agree": 1, "disagree": 0}}, "HSE06-D3(BJ) against r²SCAN+rVV10": {"on_each_member's_sign": {"agree": 2, "disagree": 0}, "on_each_pair's_order": {"agree": 1, "disagree": 0}, "mean_difference": -0.12, "mean_absolute_difference_as_percent_of_the_mean_size": 6.3, "mean_absolute_difference_in_changes_between_members_as_percent_of_their_mean_size": 21.1}, "rev-vdW-DF2 against r²SCAN+rVV10": {"on_each_member's_sign": {"agree": 2, "disagree": 0}, "on_each_pair's_order": {"agree": 1, "disagree": 0}, "mean_difference": 0.39, "mean_absolute_difference_as_percent_of_the_mean_size": 20.6, "mean_absolute_difference_in_changes_between_members_as_percent_of_their_mean_size": 10.5}, "RPBE against r²SCAN+rVV10": {"on_each_member's_sign": {"agree": 2, "disagree": 0}, "on_each_pair's_order": {"agree": 1, "disagree": 0}, "mean_difference": 1.08, "mean_absolute_difference_as_percent_of_the_mean_size": 57.3, "mean_absolute_difference_in_changes_between_members_as_percent_of_their_mean_size": 15.8}}}]}